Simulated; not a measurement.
{"formula": "Ag3PO4", "space_group": "I-42m", "property": "effective masses", "method": {"name": "r²SCAN without spin–orbit coupling or phonons, as the bare bands' conductivity masses, averaged over each edge's carriers at 300 K", "program": "The DFT code and BoltzTraP2 26.3.1"}, "notes": ["A carrier's mass is the harmonic mean over directions.", "The distance to the next band is the least at one k-point, among the states within 0.1 eV of the edge.", "Coordinates of k are in the reciprocal axes of the conventional cell.", "The remaining notes are on the crystal's structure and ground state.", "r²SCAN puts Cu's and Ag's filled d levels too high, so such a compound's gap is typically 0.8 to 1.5 eV too narrow, and can close."], "caution": "Some of these results are doubtful; see the notes after them.", "structure": {"cell": {"a": 4.874, "c": 9.634}, "sites": [["Ag", "2a", 0, 0, 0], ["Ag", "4d", 0, 0.5, 0.25], ["P", "2b", 0, 0, 0.5], ["O", "8i", 0.1831, 0.1831, 0.4074]], "relaxed_in": "r²SCAN", "starting_structure": "a calculated one from the Open Quantum Materials Database"}, "values": {"electron_mass_mₑ": 0.41, "electron_masses_by_direction_mₑ": {"in the ab plane": 0.39, "along c": 0.44}, "electron_density_of_states_mass_mₑ": 0.4, "effective_density_of_conduction_states_at_300_K_per_cm3": 6.3e+18, "conduction_bottom_at": "Γ", "distance_to_the_next_conduction_band_eV": "over 5", "hole_mass_mₑ": 1.7, "hole_masses_by_direction_mₑ": {"in the ab plane": 1.3, "along c": 4.5}, "hole_density_of_states_mass_mₑ": 4.4, "effective_density_of_valence_states_at_300_K_per_cm3": 2.3e+20, "valence_top_at": "near k = (0.54, 0, 0)", "distance_to_the_next_valence_band_eV": 0.39}, "ground_state": {"method": "r²SCAN", "program": "dft", "energy_above_hull_meV_per_atom": 35, "magnetic_order": "none"}, "notes_on_the_results": {"notes": ["Electrons, whose edge lies at Γ: 0.39 mₑ in the ab plane and 0.44 along c, with a harmonic mean of 0.41. Their density-of-states mass, with all bands and valleys, is 0.40 mₑ. At the edge's own wavevector, the next band lies 5.27 eV higher. Among the states within 0.1 eV of the edge, that vertical distance falls to about 5.10 eV.", "The gap of these bands, 0.45 eV, is well under HSE06's with spin–orbit coupling, 1.64, so their edges may be other states than the real ones, or have other shapes.", "The remaining notes are on the crystal's structure and ground state.", "The crystal lies 35 meV per atom above another structure of this formula, one built by analogy with a form of Ag₃VO₄, in space group C2/c.", "Another structure of this formula, a measured one (COD 1007043) in space group P-43n, lies 23 meV per atom below the crystal."], "on_the_method": {"known_error": "These bands' gap is far from HSE06's, which our tests don't cover, and a light band's mass can then be off by a factor of two or more."}}, "run_times": {"this_property": ["r²SCAN single point with band energies, 3 runs (8 atoms, 200 k-points): from 8 s (bands at 1 k-point) to 11 s (bands at 50 k-points) on 4 vCPUs (AMD EPYC), summing to 29 s.", "r²SCAN single point with band energies, 4 runs (8 atoms, 200 k-points): from 9 s (bands at 247 k-points) to 12 s (bands at 320 k-points) on 16 vCPUs (AMD EPYC), summing to 39 s.", "BoltzTraP2, band interpolation and Boltzmann transport (8 atoms, 3 bands, 528 irreducible k-points): 17 s on 4 vCPUs (Intel Xeon).", "Together these used 13 vCPU-minutes."]}}